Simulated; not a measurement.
{"formula": "BiNi2SbO6", "space_group": "R3", "property": "band gap and magnetic moments under pressure", "method": {"name": "r²SCAN+U (U = 2.4 eV on Ni), from cells of slightly less and more volume with the shape and atoms relaxed, at 0 K", "program": "dft", "known_error": "In our tests of r²SCAN on nine mostly stiff crystals without moments, the gap's dE/d ln V was on average 1.0 eV from the measured one and its dE/dP 7 meV per GPa, though a soft crystal's error per GPa can be many times that, and those tests say nothing of a magnet's slopes."}, "notes": ["The slopes leave out spin–orbit coupling, which can change them.", "The remaining notes are on the crystal's structure and ground state.", "In our tests on oxides of divalent Mn or Ni, the gap in r²SCAN with a U was mostly too narrow, by up to 1.8 eV.", "With spin–orbit coupling a gap in r²SCAN+U is usually too narrow, so it needn't be nearer the real one than the gap without.", "r²SCAN+U can choose the wrong magnetic order, or give one to a crystal that really has none."], "caution": "Some of these results are doubtful; see the notes after them.", "structure": {"cell": {"a": 5.339, "c": 14.487}, "sites": [["Bi", "3a", 0, 0, 0], ["Ni", "3a", 0, 0, 0.2098], ["Ni", "3a", 0, 0, 0.7193], ["Sb", "3a", 0, 0, 0.5174], ["O", "9b", 0.0038, 0.3419, 0.7891], ["O", "9b", 0.0771, 0.7138, 0.2779]], "relaxed_in": "r²SCAN+U (U = 2.4 eV on Ni)", "starting_structure": "a calculated one from the Alexandria database"}, "values": {"gap_slope_with_pressure_meV_per_GPa": -2.4, "gap_slope_with_log_volume_eV": 0.38, "least_direct_gap_slope_with_log_volume_eV": -0.47, "log_moment_slope_with_log_volume": 0.1, "hydrostatic_bulk_modulus_GPa": 155}, "ground_state": {"method": "r²SCAN+U", "program": "dft", "energy_above_hull_meV_per_atom": 63, "band_gap_eV": 2.87, "band_gap_with_spin_orbit_eV": 2.64, "magnetic_order": "ferrimagnetic"}, "notes_on_the_results": {"notes": ["With 2% less and more volume (steps of 0.02 in ln V), and the shape and atoms relaxed, in the same magnetic order, the pressure changes by +3.22 and −2.99 GPa, which is a bulk modulus of 155 GPa. Each 1% of volume changes a by 0.27% and c by 0.47%.", "The r²SCAN+U gap changes by −11 meV when squeezed and by +4 meV when stretched, so dE/d ln V is 0.38 eV and dE/dP is −2.4 meV per GPa. The two sides differ, so that slope is rough.", "The least direct gap changes by +6 meV when squeezed and by −13 meV when stretched, so its dE/d ln V is −0.47 eV and its dE/dP is 3.0 meV per GPa. The two sides differ, so that slope is rough.", "The integral of the spin density's size, which is 0.38 μB per atom, changes by −0.21% when squeezed and by +0.20% when stretched, so d ln m/d ln V is 0.10.", "A slope of under 1 eV in the volume is within the method's error, so even its sign is unsure.", "The remaining notes are on the crystal's structure and ground state.", "Its opposed Ni moments are equal, as in an antiferromagnet, and it counts as ferrimagnetic only because no symmetry relates their sites."]}, "run_times": {"this_property": ["r²SCAN+U relaxation in a fixed cell, 5 runs (10 atoms, 7×7×7 k-mesh, spin-polarised): from 16 s (2 steps) to 36 s (5 steps) on 16 vCPUs (AMD EPYC), summing to 1.9 min.", "r²SCAN+U single point with band energies, 3 runs (10 atoms, 7×7×7 k-mesh, bands at 54 k-points, spin-polarised): 11 to 14 s each on 16 vCPUs (AMD EPYC), summing to 38 s.", "Together these used 41 vCPU-minutes."]}}